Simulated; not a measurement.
{"formula": "MgTiIr2", "space_group": "Fm-3m", "property": "infrared spectrum", "method": {"name": "r²SCAN, from the harmonic vibrations at Γ and the Born charges", "program": "dft", "known_error": "In our tests of r²SCAN on 200 measured infrared and Raman lines of 41 crystals, half of the frequencies were within 1.6% and nine in ten within 7%, soft ones worst, but no intensity was compared with a measurement."}, "notes": ["By symmetry, the optical modes are T2g, seen in Raman spectra alone; and 2T1u, seen in infrared spectra alone.", "The lines are at their harmonic, transverse frequencies. Stability away from Γ wasn't calculated. Intensities are areas, averaged over directions and for a mole of the formula as it's written. A relative one has the largest as 100, and is null where symmetry forbids the line. Only the main shares of the kinetic energy are given.", "The remaining notes are on the crystal's structure and ground state.", "In an intermetallic compound, boride, carbide or silicide of a transition metal, the gap in r²SCAN can be too wide as well as too narrow.", "With spin–orbit coupling a gap in r²SCAN is usually too narrow, so it needn't be nearer the real one than the gap without."], "caution": "Some of these results are doubtful; see the notes after them.", "values": {"infrared_active_lines": 2, "strongest_line_cm-1": null}, "structure": {"cell": {"a": 6.153}, "sites": [["Mg", "4a", 0, 0, 0], ["Ti", "4b", 0.5, 0.5, 0.5], ["Ir", "8c", 0.25, 0.25, 0.25]], "relaxed_in": "r²SCAN", "starting_structure": "a calculated one from the Open Quantum Materials Database"}, "ground_state": {"method": "r²SCAN", "program": "dft", "energy_above_hull_meV_per_atom": 0, "magnetic_order": "none"}, "notes_on_the_results": {"notes": ["In r²SCAN the least direct gap is only 0.18 eV, under our limit of 0.3 eV, below which the response to a field may not be converged. So the spectrum's numbers are only as calculated, and none but the number of lines counts as a value.", "The Born charges, as means over directions and each element's atoms, are 1.88 for Mg, 5.68 for Ti and −3.78 for Ir. A flat surface's strongest phonon polariton, at which the permittivity is −1, lies at 260 cm⁻¹.", "Spin–orbit coupling closes the gap in r²SCAN, so these values, which leave it out, may be far off."]}, "run_times": {"this_property": ["r²SCAN DFPT Γ-point phonons, permittivity and Born charges with their ground state (4 atoms, 9×9×9 k-mesh, 22×22×22 k-mesh for the density and further k-points of its own for the field's response): 1.9 min on 4 vCPUs (AMD EPYC)."]}}